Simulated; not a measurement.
{"formula": "KNa2Tl3F6", "space_group": "C2/m", "property": "Bader charges", "method": {"name": "r²SCAN, with Bader's analysis of the density", "program": "our DFT code", "known_error": "In our tests on over 100 crystals, our DFT code's and VASP's mean charges of an element differed by 0.01 e in the median, and by about 0.3 e at most, in perchlorates, where our DFT code's match a calculation with all the electrons."}, "notes": ["A Bader charge is not an oxidation state: in a salt it's usually smaller, and in an alloy it also counts how the atoms share the space.", "Our own script averages the atoms' charges, and gives any maximum of the density on a bond between two like atoms of a non-metal or metalloid to those atoms.", "The values leave out spin–orbit coupling.", "The remaining notes are on the crystal's structure and ground state.", "Without spin–orbit coupling, the gap in r²SCAN of a halide of Tl or Pb is typically about 10% too narrow.", "With spin–orbit coupling a gap in r²SCAN is usually too narrow, so it needn't be nearer the real one than the gap without."], "values": {"mean_charges_e": {"K": 0.88, "Na": 0.9, "Tl": 0.79, "F": -0.84}, "mean_basin_volumes_Å3": {"K": 19.0, "Na": 8.4, "Tl": 27.0, "F": 16.2}}, "structure": {"cell": {"a": 16.516, "b": 3.59, "c": 7.502, "beta": 105.69}, "sites": [["K", "2a", 0, 0, 0], ["Na", "4i", 0.3285, 0, 0.6602], ["Tl", "2c", 0, 0, 0.5], ["Tl", "4i", 0.3293, 0, 0.1879], ["F", "4i", 0.1773, 0, 0.1342], ["F", "4i", 0.1831, 0, 0.5653], ["F", "4i", 0.4698, 0, 0.7407]], "relaxed_in": "r²SCAN", "starting_structure": "a calculated one from the Alexandria database"}, "ground_state": {"method": "r²SCAN", "program": "our DFT code", "energy_above_hull_meV_per_atom": 55, "magnetic_order": "none"}, "run_times": {"this_property": ["Our DFT code, r²SCAN single point with Bader charges (12 atoms, 192 k-points): 33 s on 4 vCPUs (Intel Xeon)."]}}